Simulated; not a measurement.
{"formula": "NpV2PoO8", "space_group": "Cm", "property": "Mössbauer parameters", "of": {"nucleus": "237Np"}, "method": {"name": "r²SCAN", "program": "dft", "known_error": "In our tests its isomer shifts missed 6 measured ones by 6 mm/s on average, of a range of 92."}, "notes": ["The parameters are for atoms at rest. They are calculated with harder PAW data than usual. Velocities are for the γ ray of 59.54 keV. They are calculated without the U, on the structure and in the magnetic order that r²SCAN+U gave. The coupling is eQVzz, for the ground level's tabulated quadrupole moment Q of +3886 mb (Stone, IAEA, INDC(NDS)-0833, 2021).", "The isomer shift is against NpAl₂, from the density at the nucleus by a straight line that is fitted to the measured shifts of 6 sites. So few sites, of which only one is in a metal, make the known error itself unsure. The one of Np(VI) was missed by 16 mm/s when it was left out of the fit. We haven't compared this nucleus's calculated couplings with measured ones.", "Spin–orbit coupling is left out, which can move the gradients at and beside Np and Po. In our tests it moved some heavy elements' by next to nothing, and Bi's in Bi₂Se₃ by over half.", "The gradients are those of the magnetic state, whose order, uneven filling of the orbitals or slight distortion can give a site a gradient or an asymmetry that the structure's symmetry forbids.", "The remaining notes are on the crystal's structure and ground state.", "The crystal's structure is within 0.1 Å of space group Imm2.", "One compound that might be among its lowest competing phases, V₂Po₄O₉ (structure by analogy, space group Pnma, with 120 atoms in its primitive cell), went uncalculated, so the energy above the hull may be too low.", "Nearly all the compounds of Po from which the hull is built are copies of like elements' compounds, so a missing competing phase is likelier than usual.", "The ground state's moments on neptunium are the spins alone, without the orbital moments that spin–orbit coupling brings. The real moments on neptunium, and their order, may be quite different, or they may vanish.", "The ground state's two gaps alone don't show whether spin–orbit coupling has inverted the bands.", "Without spin–orbit coupling, the gap in r²SCAN+U of a compound of Pb, Bi or Po can be far wider than the real one, as it is in PbTe and Bi₂Te₃.", "With spin–orbit coupling a gap in r²SCAN+U is usually too narrow, unless the bands are inverted, so it needn't be nearer the real one than the gap without.", "r²SCAN+U can choose the wrong magnetic order, or give one to a crystal that really has none.", "With a U, an order of the d orbitals can distort a crystal far more than it really does."], "caution": "The crystal's structure or ground state is in some doubt; see the notes after the results.", "values": {"sites": {"Np": {"isomer_shift_mm_per_s": 19, "quadrupole_coupling_mm_per_s": null}}}, "structure": {"cell": {"a": 9.749, "b": 7.282, "c": 6.521, "beta": 131.98}, "sites": [["Np", "2a", 0, 0, 0], ["V", "2a", 0.0055, 0, 0.5073], ["V", "2a", 0.5015, 0, 0.268], ["Po", "2a", 0.5016, 0, 0.7909], ["O", "2a", 0.191, 0, 0.5191], ["O", "2a", 0.311, 0, 0.2296], ["O", "2a", 0.692, 0, 0.6133], ["O", "2a", 0.8199, 0, 0.1508], ["O", "4b", 0.0023, 0.3275, 0.0521], ["O", "4b", 0.0046, 0.1807, 0.6718]], "relaxed_in": "r²SCAN+U (U = 1 eV on Np and 1 eV on V)", "starting_structure": "a calculated one, made by putting other elements into a structure from the Materials Project or the Crystallography Open Database, with its cell estimated from like compounds, by learned potentials and a fit to DFT's volumes"}, "ground_state": {"method": "r²SCAN+U", "program": "dft", "energy_above_hull_meV_per_atom": 83, "magnetic_order": "ferromagnetic"}, "notes_on_the_results": {"notes": ["At Np the calculation gives a quadrupole coupling eQVzz of +60.09 mm/s, from Vzz = +30.7 along c and η = 0.65, with Vzz in 10²¹ V/m².", "No quadrupole coupling is given as a value, since the f shell may be partly filled, and this calculation can't be relied on for which of its orbitals are filled.", "No hyperfine field is given, since at Np it usually comes mostly from the 5f electrons' orbital moment, which needs spin–orbit coupling.", "The remaining notes are on the crystal's structure and ground state.", "The crystal's relaxation began in space group I-4m2 with 12 atoms in the primitive cell, and didn't keep that symmetry.", "The electrons with a U may settle in several states, and this is the lowest that a search found in this cell."]}, "run_times": {"this_property": ["r²SCAN single point (12 atoms, 60 k-points, spin-polarised): 89 s on 4 vCPUs (Intel Xeon).", "r²SCAN single point (12 atoms, 6×6×6 k-mesh, spin-polarised): 95 s on 16 vCPUs (Intel Xeon).", "r²SCAN single point with electric field gradients (12 atoms, 6×6×6 k-mesh, spin-polarised, 800 eV cutoff): 1.8 min on 16 vCPUs (Intel Xeon).", "Together these used 60 vCPU-minutes."]}}